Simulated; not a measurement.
{"formula": "Mn3NiRh2As3", "space_group": "Amm2", "property": "relaxed structure and formation energy", "method": {"name": "r²SCAN", "program": "dft", "known_error": "On magnetic metals in our tests, it missed measured formation enthalpies by 0.08 eV per atom and volumes by 2% on average. Its competing phases and elements may have used any of our builds. Put on one zero, their energies agreed within 0.13 meV per atom in nine of ten, but about one magnetic run in fifty ended in another state."}, "notes": ["A learned potential took the relaxation's first steps, and DFT finished it. No distortion of lower symmetry was looked for, except any that an order of spins or orbitals brings, so the crystal may be unstable against one.", "The hull is built from a list of measured and predicted phases of these elements, in the same method. Most of those were relaxed by a learned potential and then loosely by DFT, which in a few left the potential's cell as it was.", "In our tests the cohesive energies of 22 transition metals missed by 0.4 eV per atom on average, and a compound carries its elements' errors in proportion.", "The states at the Fermi level are averaged over about 0.1 eV.", "A label such as Mn1 counts that element's sites, in the structure's order.", "Our list of phases has no other structure of this formula, so none was compared.", "r²SCAN can give a metal moments that are too large, or that the real one lacks, and can choose the wrong order.", "r²SCAN's large moments on Mn made several metals' volumes over 5% too large in our tests."], "values": {"formation_energy_eV_per_atom": -0.472, "energy_above_hull_meV_per_atom": 11, "cohesive_energy_eV_per_atom": 4.23, "band_gap_eV": 0.0, "states_at_fermi_level_per_eV_per_atom": 0.41, "unenhanced_sommerfeld_coefficient_mJ_per_K2_per_mol_of_atoms": 0.97, "density_g_per_cm3": 8.28, "volume_Å3_per_atom": 14.57, "magnetic_order": "antiferromagnetic", "kind_of_order_is_decided_in_this_method": true, "net_moment_μB_per_formula_unit": 0.0, "dimensions_of_bonding": 3, "is_polar": true, "nearest_neighbours_Å": {"Ni–As": 2.37, "Rh–As": 2.46, "Mn–As": 2.6}, "neighbours": {"Mn1": "5 As (4 at 2.66 and 1 at 2.70 Å), 2 Ni at 2.80 Å and 4 Rh at 2.98 Å", "Mn2": "5 As (1 at 2.60, 2 at 2.64 and 2 at 2.72 Å), 4 Rh (2 at 2.85 and 2 at 2.92 Å) and 2 Ni at 2.97 Å", "Ni": "4 As (2 at 2.37 and 2 at 2.40 Å), 2 Rh at 2.76 Å and 6 Mn (2 at 2.80 and 4 at 2.97 Å) [NiAs₄ tetrahedron, angles 100 to 114°]", "Rh": "4 As (1 at 2.46, 1 at 2.47 and 2 at 2.49 Å), 1 Ni at 2.76 Å, 1 Rh at 2.83 Å and 6 Mn (2 at 2.85, 2 at 2.92 and 2 at 2.98 Å) [RhAs₄ tetrahedron, angles 97 to 116°]", "As1": "2 Ni at 2.40 Å, 4 Rh at 2.49 Å and 3 Mn (2 at 2.60 and 1 at 2.70 Å) [AsNi₂Rh₄Mn₃ tricapped trigonal prism]", "As2": "1 Ni at 2.37 Å, 2 Rh at 2.46 and 2.47 Å and 6 Mn (2 at 2.64, 2 at 2.66 and 2 at 2.72 Å) [AsNiRh₂Mn₆ tricapped trigonal prism]"}, "shortest_distances_of_other_pairs_Å": {"Mn–Mn": 3.31, "Ni–Ni": 3.72}, "lowest_mixture_of_other_formulas": [{"formula": "MnRhAs", "space_group": "P-62m", "share_of_atoms": 0.667, "formation_energy_eV_per_atom": -0.518, "structure_is_from": "the Materials Project"}, {"formula": "MnNiAs", "space_group": "F-43m", "share_of_atoms": 0.333, "formation_energy_eV_per_atom": -0.415, "structure_is_by_analogy": true}], "energy_above_that_mixture_meV_per_atom": 11}, "structure": {"cell": {"a": 3.717, "b": 11.173, "c": 6.316}, "sites": [["Mn", "2a", 0, 0, 0], ["Mn", "4d", 0, 0.2058, 0.3797], ["Ni", "2b", 0.5, 0, 0.3323], ["Rh", "4e", 0.5, 0.1264, 0.7079], ["As", "2a", 0, 0, 0.572], ["As", "4e", 0.5, 0.1627, 0.092]], "relaxed_in": "r²SCAN", "before_relaxation": {"source": "a calculated one, made by putting other elements into a structure from the Materials Project or the Crystallography Open Database and relaxing it with the learned potential PET-OMat", "space_group": "Amm2", "cell": {"a": 3.703, "b": 11.09, "c": 6.328}, "sites": [["Mn", "2a", 0, 0, 0], ["Mn", "4d", 0, 0.1968, 0.3798], ["Ni", "2b", 0.5, 0, 0.334], ["Rh", "4e", 0.5, 0.1309, 0.7149], ["As", "2a", 0, 0, 0.5822], ["As", "4e", 0.5, 0.1614, 0.0943]]}}, "notes_on_the_results": {"notes": ["Through its 5 As, each Mn shares edges with 6 Mn, 2 Ni and 4 Rh, and corners with 10 Mn (Mn–As–Mn 118 to 140°), 2 Ni and 4 Rh. Through its 4 As, Ni shares edges with 6 Mn and 2 Rh, and corners with 6 Mn, 2 Ni (Ni–As–Ni 102°) and 8 Rh. Through its 4 As, Rh shares edges with 6 Mn, 1 Ni and 1 Rh, and corners with 6 Mn, 4 Ni and 6 Rh (Rh–As–Rh 97 to 140°).", "The formation energy is relative to antiferromagnetic δ-Mn (lower in r²SCAN than its usual form), ferromagnetic fcc Ni, fcc Rh and black As (not its usual form)."]}, "run_times": {"relaxation_and_ground_state": ["The learned potential PET-OMat, first guess at the structure, which DFT may not use (9 atoms): 10 s on 4 vCPUs (AMD EPYC).", "r²SCAN single point, 5 runs (9 atoms, spin-polarised): from 17 s (64 k-points) to 35 s (360 k-points, light settings) on 4 vCPUs (AMD EPYC), summing to 2.5 min.", "r²SCAN single point, 12 runs (spin-polarised): from 14 s (9 atoms, 324 k-points, light settings) to 45 s (18 atoms, 384 k-points) on 16 vCPUs (AMD EPYC), summing to 5.5 min.", "r²SCAN relaxation, 3 runs (spin-polarised): from 26 s (9 atoms, 300 k-points, 6 steps) to 47 s (18 atoms, 144 k-points, 6 steps) on 16 vCPUs (AMD EPYC), summing to 1.9 min.", "r²SCAN single point with band energies (18 atoms, 384 k-points, bands at 168 k-points, spin-polarised): 1.8 min on 16 vCPUs (AMD EPYC).", "Together these used 2.6 vCPU-hours."]}}